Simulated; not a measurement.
{"formula": "KTlBe2Cl6", "space_group": "C2/c", "property": "relaxed structure and formation energy", "method": {"name": "r²SCAN+rVV10", "program": "our DFT code"}, "notes": ["The values with spin–orbit coupling rest on a further run, with no atom moved. All the others leave it out. In our tests on six compounds, our DFT code and VASP differed by 0.01 eV per atom on average in the coupling's effect on the formation energy.", "The hull is built from a list of measured and predicted phases of these elements, in the same method. Most of those were relaxed by a learned potential and then loosely by DFT, which in a few left the potential's cell as it was.", "Without spin–orbit coupling, which lowers free atoms of Tl, Pb, Bi and Po, the cohesive energy is too high.", "A label such as Cl1 counts that element's sites, in the structure's order.", "The formation energy is relative to bcc K, hcp Tl, hcp Be and Cl₂ molecules.", "Our list of phases has no other structure of this formula, so none was compared.", "Without spin–orbit coupling, the gap in r²SCAN+rVV10 of a halide of Tl or Pb is typically about 10% too narrow.", "With spin–orbit coupling a gap in r²SCAN+rVV10 is usually too narrow, so it needn't be nearer the real one than the gap without."], "structure": {"cell": {"a": 13.042, "b": 10.871, "c": 8.284, "beta": 111.96}, "sites": [["K", "4e", 0, 0.1196, 0.25], ["Tl", "4e", 0, 0.6385, 0.25], ["Be", "8f", 0.2378, 0.3967, 0.1671], ["Cl", "8f", 0.1132, 0.1076, 0.6618], ["Cl", "8f", 0.1551, 0.2456, 0.1095], ["Cl", "8f", 0.173, 0.4553, 0.5438]], "relaxed_in": "r²SCAN+rVV10", "before_relaxation": {"source": "a calculated one from the Alexandria database", "space_group": "C2/c", "cell": {"a": 12.987, "b": 12.156, "c": 8.505, "beta": 112.03}, "sites": [["K", "4e", 0, 0.1013, 0.25], ["Tl", "4e", 0, 0.6396, 0.25], ["Be", "8f", 0.2321, 0.3935, 0.1822], ["Cl", "8f", 0.1152, 0.1122, 0.6602], ["Cl", "8f", 0.1461, 0.26, 0.1245], ["Cl", "8f", 0.1698, 0.4724, 0.5648]]}}, "values": {"formation_energy_eV_per_atom": -1.705, "energy_above_hull_meV_per_atom": 65, "cohesive_energy_eV_per_atom": 3.6, "band_gap_eV": 5.25, "gap_is_direct": true, "least_direct_gap_eV": 5.25, "density_g_per_cm3": 2.89, "volume_Å3_per_atom": 27.23, "magnetic_order": "none", "formation_energy_with_spin_orbit_eV_per_atom": -1.686, "band_gap_with_spin_orbit_eV": 4.8, "least_direct_gap_with_spin_orbit_eV": 4.8, "dimensions_of_bonding": 3, "is_polar": false, "nearest_neighbours_Å": {"Be–Cl": 1.92, "K–Cl": 3.01, "Tl–Cl": 3.17}, "neighbours": {"K": "6 Cl (2 at 3.01, 2 at 3.10 and 2 at 3.17 Å)", "Tl": "8 Cl at 3.17 to 3.45 Å", "Be": "3 Cl (2 at 1.92 and 1 at 1.93 Å) [BeCl₃ trigonal plane]", "Cl1": "1 Be at 1.93 Å, 2 K at 3.10 and 3.17 Å and 1 Tl at 3.34 Å", "Cl2": "1 Be at 1.92 Å, 1 K at 3.01 Å and 1 Tl at 3.17 Å", "Cl3": "1 Be at 1.92 Å and 2 Tl at 3.30 and 3.45 Å"}, "shortest_distances_of_other_pairs_Å": {"Tl–Be": 3.7}, "lowest_mixture_of_other_formulas": [{"formula": "TlBeCl3", "space_group": "C2/m", "share_of_atoms": 0.5, "formation_energy_eV_per_atom": -1.55, "structure_is_from": "OQMD"}, {"formula": "K2BeCl4", "space_group": "Pnma", "share_of_atoms": 0.35, "formation_energy_eV_per_atom": -2.112, "structure_is_from": "the Materials Project"}, {"formula": "BeCl2", "space_group": "I4_1/acd", "share_of_atoms": 0.15, "formation_energy_eV_per_atom": -1.707, "structure_is_from": "the Materials Project"}], "energy_above_that_mixture_meV_per_atom": 65}, "notes_on_the_results": {"notes": ["DFT reaches this structure both by itself and after a learned potential has taken the relaxation's first steps. No distortion of lower symmetry was looked for, except any that an order of spins or orbitals brings, so the crystal may be unstable against one.", "Through its 8 Cl, Tl shares edges with 2 Tl and 2 Be, and corners with 4 Be. Through its 3 Cl, Be shares an edge with 1 Tl, and corners with 2 Tl. That count leaves out K.", "No moments survive from a start with parallel spins.", "The band gap is direct, at the zone-boundary point k = (1, 0, 0). Here k is in the reciprocal axes of the conventional cell."], "on_the_method": {"known_error": "On compounds with a large volume per atom in our tests, it missed measured formation enthalpies by 0.06 eV per atom and volumes by 1.7% on average. Its competing phases and elements may have used any of our builds. Put on one zero, their energies agreed within 0.13 meV per atom in nine of ten, but about one magnetic run in fifty ended in another state."}}, "run_times": {"relaxation_and_ground_state": ["The learned potential PET-MAD, first guess at the structure, which DFT may not use (20 atoms): 9 s on 4 vCPUs (Intel Xeon).", "Our DFT code, r²SCAN+rVV10 single point, 2 runs (20 atoms, 18 k-points, spin-polarised): 11 to 15 s each on 16 vCPUs (Intel Xeon).", "Our DFT code, r²SCAN+rVV10 single point (20 atoms, 12 k-points): 15 s on 4 vCPUs (Intel Xeon).", "Our DFT code, r²SCAN+rVV10 relaxation, 4 runs (20 atoms): from 6 s (12 k-points, 2 steps) to 31 s (18 k-points, 9 steps) on 16 vCPUs (Intel Xeon), summing to 71 s.", "Our DFT code, r²SCAN+rVV10 single point with band energies, 2 runs (20 atoms, 18 k-points): 8 s (bands at 16 k-points) and 25 s (bands at 36 k-points) on 16 vCPUs (Intel Xeon).", "Our DFT code, r²SCAN+rVV10+SOC single point with band energies, 2 runs (20 atoms, 12 k-points): 19 s (bands at 11 k-points) and 25 s (with a search for the band edges over many further k-points) on 16 vCPUs (Intel Xeon).", "Together these used 48 vCPU-minutes."]}}